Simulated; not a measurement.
{"formula": "BiCu3O2(SeO3)2Cl", "space_group": "Pmmn", "property": "orbital make-up of the electronic states", "method": {"name": "r²SCAN+U+rVV10 (U = 3 eV on Cu), with Löwdin's projections of the states", "program": "our DFT code", "known_error": "In our tests on eleven compounds of Cr to Ni, VASP's U, which acts on other orbitals than our DFT code's, gave the d states 1 to 9 points more of the valence edge, in one made the lowest empty state another band's, and moved the d states' centre up by up to 0.4 eV and the anion's p down by up to 0.6 in the five where those were compared, while another choice of orbitals often changes a share by 10 to 60% of itself."}, "notes": ["Our DFT code projects the states on free atoms' orbitals, made orthogonal by Löwdin's method, and our own script averages over energy, so counts and shares are approximate.", "A shell's centre is the mean energy of the middle 80% of its filled states, over all its element's atoms, and its marks are the means around their 10% and 90% points. Its count includes its share of the bonds, so a formally empty shell has one too.", "What a shell has below the lowest energy that is counted, as in the 2s bands of N, O and F, is left out, so its count can be short.", "Energies are from the valence-band top, and states are counted down to −12 eV, or −17 for Bi 6s. A shell may have gaps between its marks, so its centre is a mean and needn't be a level. Weight in a distant band can pull a mark far out, and the centre too.", "The U lowers the filled states of the shell that it acts on and raises the empty ones, so these figures depend on its size.", "The shares of the highest filled and the lowest empty state are means over any states that are degenerate with them. Those within 0.3 eV can differ, since a flatter band nearby can outweigh that state.", "The rest of the states lies in shells that aren't named, such as most elements' outer s, or in no orbital, as between the atoms. Most metals' empty p shells aren't projected on, so their neighbours' counts and shares take in part of that weight.", "These states are calculated without spin–orbit coupling, which would split Bi 6p and Se 4p.", "The remaining notes are on the crystal's structure and ground state.", "In our tests on ten oxides and oxychlorides of divalent Cu, the gap in r²SCAN with a U missed measured ones by 0.4 eV on average, and was from 1.0 too narrow to 0.4 too wide.", "r²SCAN+U+rVV10 can choose the wrong magnetic order, or give one to a crystal that really has none.", "Where Cu is beyond divalent, the gap and the moments can be false: r²SCAN with a U gave both to LaCuO₃, whose films are paramagnetic metals (Wang et al., arXiv:2504.07369, 2025)."], "caution": "The crystal's structure or ground state is in some doubt; see the notes after the results.", "values": {"filled_shells": {"Bi 6s": {"electrons_per_atom": 1.8, "centre_eV": -8.19, "lower_mark_eV": -10.7, "upper_mark_eV": -1.1}, "Bi 6p": {"electrons_per_atom": 1.2, "centre_eV": -4.47, "lower_mark_eV": -7.2, "upper_mark_eV": -1.4}, "Cu 3d": {"electrons_per_atom": 9.2, "centre_eV": -3.45, "lower_mark_eV": -5.5, "upper_mark_eV": -1.7}, "Se 4p": {"electrons_per_atom": 2.1, "centre_eV": -5.52, "lower_mark_eV": -7.5, "upper_mark_eV": -2.2}, "Cl 3p": {"electrons_per_atom": 5.8, "centre_eV": -0.68, "lower_mark_eV": -2.5, "upper_mark_eV": -0.2}, "O 2p": {"electrons_per_atom": 4.9, "centre_eV": -3.57, "lower_mark_eV": -7.1, "upper_mark_eV": -1.1}}, "shares_within_0.3_eV_of_the_valence_band_top_percent": {"Cl 3p": 46, "O 2p": 31, "Cu 3d": 16, "Se 4p": 2, "the rest": 4}, "shares_within_0.3_eV_of_the_conduction_band_bottom_percent": {"Cu 3d": 63, "O 2p": 19, "Se 4p": 4, "Bi 6p": 3, "Cl 3p": 1, "the rest": 9}, "shares_of_the_highest_filled_state_percent": {"O 2p": 58, "Cu 3d": 23, "Cl 3p": 14, "Se 4p": 2, "the rest": 3}, "shares_of_the_lowest_empty_state_percent": {"Cu 3d": 67, "O 2p": 12, "Bi 6p": 5, "Se 4p": 4, "the rest": 13}, "other_spins_edge_below_the_valence_band_top_eV": 0.02, "other_spins_edge_above_the_conduction_band_bottom_eV": 1.85, "top_and_bottom_have_opposite_spins": true}, "structure": {"origin_choice": 2, "cell": {"a": 6.304, "b": 9.631, "c": 7.202}, "sites": [["Bi", "2a", 0.25, 0.25, 0.2463], ["Cu", "2a", 0.25, 0.25, 0.7924], ["Cu", "4c", 0, 0, 0], ["Se", "4e", 0.25, 0.5565, 0.6051], ["Cl", "2b", 0.25, 0.75, 0.1412], ["O", "4e", 0.25, 0.1135, 0.9903], ["O", "4e", 0.25, 0.1181, 0.5857], ["O", "8g", 0.0393, 0.5825, 0.7512]], "relaxed_in": "r²SCAN+U+rVV10 (U = 3 eV on Cu)", "starting_structure": "a measured one from the Crystallography Open Database"}, "ground_state": {"method": "r²SCAN+U+rVV10", "program": "our DFT code", "energy_above_hull_meV_per_atom": 0, "magnetic_order": "ferromagnetic", "kind_of_order_is_decided_in_this_method": false}, "notes_on_the_results": {"notes": ["The remaining notes are on the crystal's structure and ground state.", "The magnetic order is undecided, since the lowest states are too close to rank with confidence.", "The electrons with a U may settle in several states, and this is the lowest that a search found in this cell."]}, "run_times": {"this_property": ["Our DFT code, r²SCAN+U+rVV10 single point with density of states (30 atoms, 48 k-points, 432-point k-mesh for the density of states, spin-polarised): 2.6 min on 16 vCPUs (AMD EPYC)."]}}